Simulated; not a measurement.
{"formula": "Li6UO6", "space_group": "R-3m", "property": "vacancy", "of": {"defect": "U vacancy", "charge": 0}, "method": {"name": "r²SCAN supercell, relaxed in a fixed cell", "program": "dft", "known_error": "In 25 pure metals the vacancy's energy was 0.3 eV from the measured one on average and up to 1.1 eV off, and five vacancies other than O's in compounds with a gap were 0.2 to 1.1 eV too low; no alloy or metallic compound was checked, and of magnetic compounds only two oxides, whose O vacancies were 0.3 and 0.9 eV too high."}, "notes": ["Only the neutral defect was calculated, though in a crystal with a gap a charged one may cost less.", "The values leave out spin–orbit coupling.", "The remaining notes are on the crystal's structure and ground state.", "Where empty 5f levels set the gap, that in r²SCAN can be far narrower than a hybrid functional's, and we haven't tested it against measurement.", "With spin–orbit coupling a gap in r²SCAN is usually too narrow, so it needn't be nearer the real one than the gap without."], "caution": "Some of these results are doubtful; see the notes after them.", "values": {"formation_energy_with_its_atom_put_in_its_element_eV": null, "element_as": null, "change_of_net_moment_muB": null}, "structure": {"cell": {"a": 8.368, "c": 7.353}, "sites": [["Li", "18f", 0.3551, 0, 0], ["U", "3a", 0, 0, 0], ["O", "18h", 0.1241, 0.8759, 0.1456]], "relaxed_in": "r²SCAN", "starting_structure": "a calculated one from the Materials Project"}, "ground_state": {"method": "r²SCAN", "program": "dft", "energy_above_hull_meV_per_atom": 0, "magnetic_order": "none"}, "notes_on_the_results": {"notes": ["Those differ slightly, which adds to the error of any difference between the runs, and can by itself fail a check.", "Its energy isn't settled. Of the 29 atoms over 5.4 Å away, it moves 1 by more than the 0.5 Å that is allowed. The largest such move is Li's 1.89 Å, so the supercell may be too small for it, or the crystal unstable. In a supercell of 78 atoms that repeats every 10.0 Å, the calculation gave 20.00 eV for the vacancy, against α-U (space group Cmcm). A lone vacancy's energy in this crystal may be very different, so nothing here counts as a value. A learned potential (PET-OMat) gave DFT its first guess. Five further starting structures for DFT had a new bond or two between the vacancy's anions, or one anion moved into the empty site. One of the first kind gave the lowest form."]}, "run_times": {"this_property": ["The learned potential PET-OMat, relaxations of a supercell with a vacancy (77 atoms, 1 defect position): 90 s on 16 vCPUs (AMD EPYC).", "r²SCAN relaxation in a fixed cell, 15 runs (8 k-points): from 28 s (77 atoms, 7 steps) to 1.8 min (77 atoms, 27 steps) on 16 vCPUs (AMD EPYC), summing to 16 min.", "r²SCAN single point, 18 runs (77 atoms): from 22 s to 98 s (both of those: 8 k-points, spin-polarised) on 16 vCPUs (AMD EPYC), summing to 11 min.", "r²SCAN single point, 2 runs (13 atoms): 7 s (48 k-points) and 16 s (162 k-points) on 4 vCPUs (AMD EPYC).", "r²SCAN single point, 4 runs (77 atoms, 8 k-points, spin-polarised): 1.8 to 2.0 min each on 16 vCPUs (AMD EPYC), summing to 7.7 min.", "Together these used 9.5 vCPU-hours.", "Its runs, timed or not, include those on the perfect crystal, but not any shared ones behind its element's energy."]}}